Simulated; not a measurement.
{"formula": "TlCaBr3", "space_group": "Cmcm", "property": "electric field gradients and quadrupole couplings", "method": {"name": "r²SCAN+rVV10", "program": "dft", "known_error": "In our tests on 74 crystals, 83 quadrupole couplings of various elements lay typically 10% from the measured ones, and within 25% four times in five, though small ones can be far off."}, "notes": ["The gradients are for atoms at rest. Vzz is the tensor's principal value of largest size. A coupling is the size of eQVzz/h, for the isotope's tabulated quadrupole moment Q (Stone, IAEA, INDC(NDS)-0833, 2021). A site's number counts its element's sites in the structure's order.", "Spin–orbit coupling is left out, which can move the gradients at and beside Tl. In our tests it moved some heavy elements' by next to nothing, and Bi's in Bi₂Se₃ by over half.", "We haven't compared a gradient at Tl with measurement, so the known error doesn't cover it.", "The remaining notes are on the crystal's structure and ground state.", "Without spin–orbit coupling, the gap in r²SCAN+rVV10 of a halide of Tl or Pb is typically about 10% too narrow.", "With spin–orbit coupling a gap in r²SCAN+rVV10 is usually too narrow, so it needn't be nearer the real one than the gap without."], "caution": "Some of these results are doubtful; see the notes after them.", "structure": {"cell": {"a": 4.227, "b": 13.88, "c": 10.816}, "sites": [["Tl", "4c", 0, 0.2557, 0.25], ["Ca", "4a", 0, 0, 0], ["Br", "4c", 0, 0.9342, 0.25], ["Br", "8f", 0, 0.3628, 0.5492]], "relaxed_in": "r²SCAN+rVV10", "starting_structure": "a calculated one from the Materials Project"}, "values": {"sites": {"Tl": {"Vzz_1e21_V_per_m2": 2.61, "asymmetry": 0.82}, "Ca": {"Vzz_1e21_V_per_m2": 0.53, "asymmetry": 0.44, "isotope": "43Ca", "quadrupole_coupling_size_MHz": 0.523, "highest_NQR_line_MHz": 0.11}, "Br1": {"Vzz_1e21_V_per_m2": -6.13, "asymmetry": 0.42, "Vzz_axis": "along a", "isotope": "79Br", "quadrupole_coupling_size_MHz": 45.7, "highest_NQR_line_MHz": 23.5}, "Br2": {"Vzz_1e21_V_per_m2": -6.06, "asymmetry": 0.2, "Vzz_axis": "at 76° to its shortest bond (to Ca)", "isotope": "79Br", "quadrupole_coupling_size_MHz": 45.3, "highest_NQR_line_MHz": 22.8}}}, "ground_state": {"method": "r²SCAN+rVV10", "program": "dft", "energy_above_hull_meV_per_atom": 0, "magnetic_order": "none"}, "notes_on_the_results": {"notes": ["By Löwdin's projections, Br1's p orbital along the axis of Vzz holds 1.84 electrons, and the two across it 1.80 each on average; Br2's p orbital along the axis of Vzz holds 1.85 electrons, and the two across it 1.80 each on average. These counts move charge from anions to cations, so they compare only between sites with like neighbours, and to about 0.03 electron. In our tests an imbalance of under 0.2 electron followed the gradient poorly.", "Where the asymmetry is near 1, Vzz's sign and axis say little."]}, "run_times": {"this_property": ["r²SCAN+rVV10 single point with electric field gradients (10 atoms, 144 k-points): 32 s on 4 vCPUs (Intel Xeon).", "r²SCAN+rVV10 single point (10 atoms, 144 k-points): 25 s on 4 vCPUs (Intel Xeon).", "Together these used 3.8 vCPU-minutes."]}}